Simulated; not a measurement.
{"formula": "Rb2NaLuCl6", "space_group": "Fm-3m", "property": "spin–orbit splittings at the band edges", "method": {"name": "r²SCAN with spin–orbit coupling", "program": "dft", "known_error": "In our tests on 11 semiconductors with no atom heavier than tellurium, r²SCAN's split-off energies were typically 5% under the measured ones (in Carrier and Wei, arXiv:cond-mat/0403409), while its gaps are usually too narrow, and its spin splittings have had only one test against measurement (Sakano et al., arXiv:1205.3005)."}, "notes": ["The bands, and so the gap, were made self-consistent with spin–orbit coupling, with no atom moved.", "The crystal has an inversion, which with time reversal keeps every level twofold, so no band's spins are split.", "The remaining notes are on the crystal's structure and ground state.", "The gap of a halide in r²SCAN+rVV10 is typically 25 to 35% too narrow, by our tests."], "values": {"r²SCAN_gap_without_the_coupling_eV": 5.98, "r²SCAN_gap_with_the_coupling_eV": 5.93, "valence_top_at": "Γ", "conduction_bottom_at": "Γ", "valence_spin_splitting_meV": 0, "valence_spin_splitting_coefficient_α_eV_Å": 0, "conduction_spin_splitting_meV": 0, "conduction_spin_splitting_coefficient_α_eV_Å": 0}, "structure": {"cell": {"a": 10.439}, "sites": [["Rb", "8c", 0.25, 0.25, 0.25], ["Na", "4a", 0, 0, 0], ["Lu", "4b", 0.5, 0.5, 0.5], ["Cl", "24e", 0.2551, 0, 0]], "relaxed_in": "r²SCAN+rVV10", "starting_structure": "a calculated one from the Alexandria database"}, "ground_state": {"method": "r²SCAN+rVV10", "program": "dft", "energy_above_hull_meV_per_atom": 8, "magnetic_order": "none"}, "notes_on_the_results": {"notes": ["Without the coupling, the valence edge at Γ is a threefold level. With it, the second pair of levels there lies under 1 meV lower than the first, and the third 64 meV lower. The closest fit to one threefold level has a split-off energy of 64 meV. That doesn't count as a value, since without the coupling another level lies only 192 meV beyond it, and may be among those pairs.", "Without the coupling, the conduction edge isn't a threefold level that lies clear of the other bands, so it gets no split-off energy.", "The remaining notes are on the crystal's structure and ground state.", "The crystal lies 8 meV per atom above another structure of this formula, one from our own calculations in space group I4/m."]}, "run_times": {"this_property": ["r²SCAN single point, 2 runs (10 atoms): 8 s (3×3×3 k-mesh) and 13 s (5×5×5 k-mesh) on 4 vCPUs (Intel Xeon).", "r²SCAN single point with band energies, 2 runs (10 atoms, 3×3×3 k-mesh): 11 s (bands at 2 k-points) and 15 s (bands at 20 k-points) on 4 vCPUs (Intel Xeon).", "r²SCAN+SOC single point with band energies (10 atoms, 3×3×3 k-mesh, with a search for the band edges over many further k-points): 7 s on 16 vCPUs (Intel Xeon).", "Together these used 5.0 vCPU-minutes."]}}